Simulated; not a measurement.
{"formula": "Ca5MnCl12", "space_group": "C2/m", "property": "relaxed structure and formation energy", "method": {"name": "r²SCAN+U+rVV10 (U = 1.7 eV on Mn)", "program": "dft", "known_error": "On oxides and halides with a U in our tests, it missed measured formation enthalpies by 0.03 eV per atom and volumes by 2% on average. Its competing phases and elements may have used any of our builds. Put on one zero, their energies agreed within 0.13 meV per atom in nine of ten, but about one magnetic run in fifty ended in another state."}, "notes": ["A learned potential took the relaxation's first steps, and DFT finished it. No distortion of lower symmetry was looked for, except any that an order of spins or orbitals brings, so the crystal may be unstable against one.", "The hull is built from a list of measured and predicted phases of these elements, in the same method. Most of those were relaxed by a learned potential and then loosely by DFT, which in a few left the potential's cell as it was.", "The energies of the metals with a U, and of O₂, F₂ and Cl₂, each have a shift that is fitted to measured formation enthalpies.", "A label such as Ca1 counts that element's sites, in the structure's order.", "The formation energy is relative to fcc Ca, Mn's fitted energy and Cl₂'s fitted energy.", "In our tests on five chlorides and bromides, the gap in r²SCAN with a U was up to 1.5 eV too narrow.", "r²SCAN+U+rVV10 can choose the wrong magnetic order, or give one to a crystal that really has none."], "caution": "Some of these results are doubtful; see the notes after them.", "structure": {"cell": {"a": 6.953, "b": 12.043, "c": 11.685, "beta": 101.45}, "sites": [["Ca", "2a", 0, 0, 0], ["Ca", "4g", 0, 0.3334, 0], ["Ca", "4h", 0, 0.1667, 0.5], ["Mn", "2d", 0, 0.5, 0.5], ["Cl", "4i", 0.2255, 0, 0.6193], ["Cl", "4i", 0.3742, 0, 0.1237], ["Cl", "8j", 0.197, 0.3428, 0.6192], ["Cl", "8j", 0.1246, 0.1669, 0.8743]], "relaxed_in": "r²SCAN+U+rVV10 (U = 1.7 eV on Mn)", "before_relaxation": {"source": "a calculated one from the Alexandria database", "space_group": "C2/m", "cell": {"a": 7.019, "b": 12.189, "c": 13.026, "beta": 90.04}, "sites": [["Ca", "2a", 0, 0, 0], ["Ca", "4g", 0, 0.3335, 0], ["Ca", "4h", 0, 0.1667, 0.5], ["Mn", "2d", 0, 0.5, 0.5], ["Cl", "4i", 0.1879, 0, 0.6048], ["Cl", "4i", 0.3334, 0, 0.1103], ["Cl", "8j", 0.1563, 0.3436, 0.6051], ["Cl", "8j", 0.1662, 0.1668, 0.8894]]}}, "values": {"formation_energy_eV_per_atom": -2.517, "energy_above_hull_meV_per_atom": 33, "band_gap_eV": 4.83, "density_g_per_cm3": 2.36, "volume_Å3_per_atom": 26.64, "magnetic_order": "ferromagnetic", "kind_of_order_is_decided_in_this_method": false, "net_moment_μB_per_formula_unit": 5.0, "dimensions_of_bonding": 2, "is_polar": false, "nearest_neighbours_Å": {"Mn–Cl": 2.58, "Ca–Cl": 2.71}, "neighbours": {"Ca1 and Ca2": "6 Cl at 2.71 to 2.73 Å [CaCl₆ octahedron, angles 85 to 95°]", "Ca3": "6 Cl at 2.75 Å [CaCl₆ octahedron, angles 79 to 97°]", "Mn": "6 Cl at 2.58 Å [MnCl₆ octahedron, angles 85 to 95°]", "Cl1 and Cl3": "1 Mn at 2.58 Å and 2 Ca at 2.75 Å", "Cl2 and Cl4": "3 Ca at 2.71 to 2.73 Å"}, "lowest_mixture_of_other_formulas": [{"formula": "CaCl2", "space_group": "Pbca", "share_of_atoms": 0.833, "formation_energy_eV_per_atom": -2.734, "structure_is_by_analogy": true}, {"formula": "MnCl2", "space_group": "R-3m", "share_of_atoms": 0.167, "formation_energy_eV_per_atom": -1.635, "structure_is_from": "the Materials Project"}], "energy_above_that_mixture_meV_per_atom": 33}, "notes_on_the_results": {"notes": ["The lowest orders that were compared lie within 1 meV per magnetic atom of each other, so in this method the crystal would order only below about 10 K, if at all, unless other pairs of spins couple more strongly.", "Through their 6 Cl, Ca1 and Ca2 each share edges with 6 Ca. Through its 6 Cl, Ca3 shares edges with 3 Ca and 3 Mn. Through its 6 Cl, Mn shares edges with 6 Ca.", "The strongest bonds, judged by their lengths, form layers, and the shortest contact between those is Cl–Cl at 3.67 Å.", "The CaCl₂ in the mixture lies 10 meV per atom below a measured form, which is in space group Pnnm (COD 1011280).", "Another structure of this formula, one from Alexandria in space group C2/m too but with its atoms arranged differently, lies 6 meV per atom above the crystal.", "The magnetic order is undecided, since the lowest states are too close to rank with confidence.", "Occupations of the d shells' natural orbitals, out of 1 for each spin, with U = 1.7 eV on Mn: Mn, majority 1.00 × 5 and minority 0.09 × 2, 0.02 × 3.", "Whether the band gap is direct is left open, since the calculated cell is nearly 3 copies of a smaller one, whose bands it folds together."]}, "run_times": {"relaxation_and_ground_state": ["The learned potential PET-OMat, first guess at the structure, which DFT may not use (18 atoms): 8 s on 4 vCPUs (AMD EPYC).", "r²SCAN+U+rVV10 single point (18 atoms, 16 k-points, spin-polarised): 18 s on 4 vCPUs (AMD EPYC 9R14).", "r²SCAN+U+rVV10 relaxation, 2 runs (18 atoms, spin-polarised): 3 s (81 k-points, 2 steps) and 5 s (16 k-points, 8 steps) on one H100 GPU.", "r²SCAN+U+rVV10 relaxation (18 atoms, 24 k-points, spin-polarised, 2 steps): 27 s on 4 vCPUs (Intel Xeon 6975P-C).", "r²SCAN+U+rVV10 relaxation (18 atoms, 96 k-points, spin-polarised, 2 steps): 22 s on 16 vCPUs (AMD EPYC).", "r²SCAN+U+rVV10 single point, 14 runs (spin-polarised, light settings): from 4 s (18 atoms, 24 k-points) to 34 s (18 atoms, 108 k-points) on 16 vCPUs, summing to 3.9 min.", "r²SCAN+U+rVV10 relaxation (36 atoms, 48 k-points, spin-polarised, 2 steps): 57 s on 16 vCPUs (Intel Xeon).", "r²SCAN+U+rVV10 single point with band energies (18 atoms, 96 k-points, bands at 77 k-points, spin-polarised): 34 s on 16 vCPUs (AMD EPYC).", "r²SCAN+U+rVV10 single point with band energies (18 atoms, 96 k-points, bands at 69 k-points, spin-polarised): 4 s on one H100 GPU.", "r²SCAN+U+rVV10 single point with band energies (18 atoms, 96 k-points, bands at 15 k-points, spin-polarised): 53 s on 4 vCPUs (Intel Xeon 6975P-C).", "Together these used 1.7 vCPU-hours and 13 s of an H100."]}}